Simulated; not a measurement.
{"formula": "K6OBr4", "space_group": "R-3c", "property": "spin–orbit splittings at the band edges", "method": {"name": "r²SCAN with spin–orbit coupling", "program": "dft", "known_error": "In our tests on 11 semiconductors with no atom heavier than tellurium, r²SCAN's split-off energies were typically 5% under the measured ones (in Carrier and Wei, arXiv:cond-mat/0403409), while its gaps are usually too narrow, and its spin splittings have had only one test against measurement (Sakano et al., arXiv:1205.3005)."}, "notes": ["The bands, and so the gap, were made self-consistent with spin–orbit coupling, with no atom moved.", "The crystal has an inversion, which with time reversal keeps every level twofold, so no band's spins are split.", "The remaining notes are on the crystal's structure and ground state.", "The gap in r²SCAN+rVV10 is typically 20 to 30% too narrow, by our tests."], "values": {"r²SCAN_gap_without_the_coupling_eV": 2.26, "r²SCAN_gap_with_the_coupling_eV": 2.26, "valence_top_at": "Γ", "conduction_bottom_at": "Γ", "valence_spin_splitting_meV": 0, "valence_spin_splitting_coefficient_α_eV_Å": 0, "conduction_spin_splitting_meV": 0, "conduction_spin_splitting_coefficient_α_eV_Å": 0}, "structure": {"cell": {"a": 12.333, "c": 15.698}, "sites": [["K", "36f", 0.0236, 0.1795, 0.4045], ["O", "6b", 0, 0, 0], ["Br", "6a", 0, 0, 0.25], ["Br", "18e", 0.3674, 0, 0.25]], "relaxed_in": "r²SCAN+rVV10", "starting_structure": "a calculated one from the Alexandria database"}, "ground_state": {"method": "r²SCAN+rVV10", "program": "dft", "energy_above_hull_meV_per_atom": 0, "magnetic_order": "none"}, "notes_on_the_results": {"notes": ["Without the coupling, neither edge is a threefold level that lies clear of the other bands, so no split-off energy is given."]}, "run_times": {"this_property": ["r²SCAN single point, 2 runs (22 atoms): 23 s (3×3×3 k-mesh) and 35 s (54 k-points) on 4 vCPUs (Intel Xeon).", "r²SCAN single point with band energies (22 atoms, 3×3×3 k-mesh, bands at 27 k-points): 22 s on 16 vCPUs (Intel Xeon).", "r²SCAN single point with band energies (22 atoms, 3×3×3 k-mesh, bands at 3 k-points): 24 s on 4 vCPUs (Intel Xeon).", "r²SCAN+SOC single point with band energies (22 atoms, 3×3×3 k-mesh, with a search for the band edges over many further k-points): 15 s on 16 vCPUs (AMD EPYC).", "Together these used 15 vCPU-minutes."]}}